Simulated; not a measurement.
{"material": "In₀.₁₂₅Ga₀.₈₇₅N/In₀.₁₂₅Al₀.₈₇₅N on GaN(10−10)", "family": "junctions of wurtzite nitrides and oxides", "design": {"substrate": "GaN", "face": "10-10", "first": "In0.125Ga0.875N", "second": "In0.125Al0.875N"}, "junction": "In₀.₁₂₅Ga₀.₈₇₅N/In₀.₁₂₅Al₀.₈₇₅N on GaN(10−10)", "substrate": "GaN", "face": "10-10", "method": "VASP. Each layer is strained to the substrate's lattice and relaxed in r²SCAN+rVV10. Its band edges are HSE06's, plus the shift that spin–orbit coupling gives the valence edge in r²SCAN. A superlattice of the two, relaxed in r²SCAN, lines them up. An alloy's conduction edge is the centre of its lowest unfolded valley.", "check_against_measurements": {"summary": "Against ten measured wurtzite junctions, all with GaN or ZnO as one side, changes in the barrier for holes were worse than predicting none. That comes from ScAlN on GaN, which missed a second-hand value (Jin et al., 2020, as quoted by Lonergan et al., 2026) by 0.79 eV. Our DFT code gives the same barrier within 0.01, and the cause is unchecked. Scandium was left out of these rules after that was seen. The other nine missed by 0.07 on average, where their measured barriers average only 0.11 and none is over 0.25, so they miss the bar too. Of four barriers for electrons, two came out at about half the measured value, and one at over twice it. Larger barriers are unchecked, and the gaps weren't scored.", "properties": {"barrier for electrons": {"bar": "missed, with only four measured junctions against the six needed, which were 0.18 eV off on barriers that average 0.33", "least_change_taken_as_resolved": "0.35 eV"}, "barrier for holes": {"bar": "missed, with an error in a change of 0.25 eV, or 0.09 without one junction with scandium, where predicting no change has 0.17 and the bar is half of that", "least_change_taken_as_resolved": "0.35 eV"}}, "failed": {"barrier for holes, counting one junction with scandium, which was then left out of the family": "an error in a change of 0.25 eV, against a bar of 0.09 and 0.17 for predicting no change"}}, "limits": "The atoms are at rest and the interfaces abrupt. Each layer is taken as coherent and uniform, whether or not it could be grown so. This method's gaps are mostly too small, by up to about 0.3 eV in cubic III–V compounds, 0.5 in cubic II–VI ones and 0.9 in ZnO, so it can close a narrow gap that is really open. An alloy's small cell can split its top valence bands without any strain, which lifts its valence edge. The small cell also mixes the valleys, so the conduction edge can lie 0.3 eV above the cell's lowest level, and is then uncertain by about 0.1.", "definition": "A barrier is the step in energy that a carrier meets in passing from the first layer into the second, as the mean of the superlattice's two interfaces. For electrons it is the second layer's conduction edge less the first's, and for holes the first layer's valence edge less the second's.", "barriers_eV": {"HSE06": {"electrons": 0.823, "holes": 0.532}, "HSE06 with spin–orbit coupling": {"electrons": 0.823, "holes": 0.548}}, "alignment_as_calculated": "of type I, with both carriers in the first layer", "first_layer": {"material": "In0.125Ga0.875N", "cell": "one special quasirandom structure of 32 atoms", "unstrained_a_by_Vegards_law_A": 3.227, "mean_strain_in_plane_percent": -1.34, "strain_along_growth_axis_percent": 0.98, "mean_tensile_stress_in_plane_GPa": -5.3, "mean_bond_lengths_A": {"Ga–N": 1.946, "In–N": 2.091}, "band_gap_eV": {"HSE06": 2.783, "HSE06 with spin–orbit coupling": 2.769}, "HSE06_valleys_above_conduction_edge_eV": {"Γ": [0.0], "U": [2.37, 2.46, 2.37], "M": [3.15, 3.55, 3.15], "K": [3.44]}, "r2SCAN_splitting_of_top_two_valence_bands_by_strain_and_the_cells_low_symmetry_eV": 0.092, "structure_before_relaxing": {"cell_A": [[10.362, 0.0, 0.0], [0.0, 6.364, 0.0], [0.0, -3.182, 5.635]], "symbols": ["In", "N", "Ga", "N", "Ga", "N", "In", "N", "Ga", "N", "Ga", "N", "Ga", "N", "Ga", "N", "Ga", "N", "Ga", "N", "Ga", "N", "Ga", "N", "Ga", "N", "Ga", "N", "Ga", "N", "Ga", "N"], "positions_A": [[1.295, 0.0, 1.878], [3.238, 0.0, 1.878], [3.886, 1.591, 0.939], [0.648, 1.591, 0.939], [1.295, -1.591, 4.696], [3.238, -1.591, 4.696], [3.886, 0.0, 3.756], [0.648, 0.0, 3.756], [1.295, 3.182, 1.878], [3.238, 3.182, 1.878], [3.886, 4.773, 0.939], [0.648, 4.773, 0.939], [1.295, 1.591, 4.696], [3.238, 1.591, 4.696], [3.886, 3.182, 3.756], [0.648, 3.182, 3.756], [6.476, 0.0, 1.878], [8.419, 0.0, 1.878], [9.067, 1.591, 0.939], [5.829, 1.591, 0.939], [6.476, -1.591, 4.696], [8.419, -1.591, 4.696], [9.067, 0.0, 3.756], [5.829, 0.0, 3.756], [6.476, 3.182, 1.878], [8.419, 3.182, 1.878], [9.067, 4.773, 0.939], [5.829, 4.773, 0.939], [6.476, 1.591, 4.696], [8.419, 1.591, 4.696], [9.067, 3.182, 3.756], [5.829, 3.182, 3.756]]}, "structure_after_relaxing": {"cell_A": [[10.362, 0.0, 0.0], [0.0, 6.364, 0.0], [0.0, -3.182, 5.644]], "symbols": ["In", "N", "Ga", "N", "Ga", "N", "In", "N", "Ga", "N", "Ga", "N", "Ga", "N", "Ga", "N", "Ga", "N", "Ga", "N", "Ga", "N", "Ga", "N", "Ga", "N", "Ga", "N", "Ga", "N", "Ga", "N"], "positions_A": [[1.257, -0.0, 1.882], [3.356, -0.0, 1.784], [3.91, 1.598, 0.923], [0.583, 1.696, 0.879], [1.242, -1.6, 4.724], [3.18, -1.683, 4.78], [3.922, 0.0, 3.783], [0.6, 0.0, 3.869], [1.284, 3.182, 1.872], [3.254, 3.182, 1.893], [3.91, 4.765, 0.923], [0.583, 4.668, 0.879], [1.242, 1.6, 4.724], [3.18, 1.683, 4.78], [3.854, 3.182, 3.774], [0.648, 3.182, 3.734], [6.509, 0.0, 1.859], [8.462, 0.0, 1.884], [9.026, 1.614, 0.931], [5.864, 1.597, 0.916], [6.507, -1.613, 4.706], [8.437, -1.611, 4.714], [9.019, -0.0, 3.779], [6.028, -0.0, 3.747], [6.459, 3.182, 1.891], [8.397, 3.182, 1.906], [9.026, 4.75, 0.931], [5.864, 4.767, 0.916], [6.507, 1.613, 4.706], [8.437, 1.611, 4.714], [9.064, 3.182, 3.749], [5.817, 3.182, 3.752]]}}, "second_layer": {"material": "In0.125Al0.875N", "cell": "one special quasirandom structure of 32 atoms", "unstrained_a_by_Vegards_law_A": 3.157, "mean_strain_in_plane_percent": 1.56, "strain_along_growth_axis_percent": -0.93, "mean_tensile_stress_in_plane_GPa": 5.9, "mean_bond_lengths_A": {"Al–N": 1.915, "In–N": 2.104}, "band_gap_eV": {"HSE06": 4.138, "HSE06 with spin–orbit coupling": 4.139}, "HSE06_valleys_above_conduction_edge_eV": {"Γ": [0.0], "U": [1.44, 1.43, 1.44], "K": [1.73], "M": [2.34, 2.3, 2.34]}, "r2SCAN_splitting_of_top_two_valence_bands_by_strain_and_the_cells_low_symmetry_eV": 0.182, "structure_before_relaxing": {"cell_A": [[10.362, 0.0, 0.0], [0.0, 6.364, 0.0], [0.0, -3.182, 5.418]], "symbols": ["In", "N", "Al", "N", "Al", "N", "In", "N", "Al", "N", "Al", "N", "Al", "N", "Al", "N", "Al", "N", "Al", "N", "Al", "N", "Al", "N", "Al", "N", "Al", "N", "Al", "N", "Al", "N"], "positions_A": [[1.295, 0.0, 1.806], [3.238, 0.0, 1.806], [3.886, 1.591, 0.903], [0.648, 1.591, 0.903], [1.295, -1.591, 4.515], [3.238, -1.591, 4.515], [3.886, 0.0, 3.612], [0.648, 0.0, 3.612], [1.295, 3.182, 1.806], [3.238, 3.182, 1.806], [3.886, 4.773, 0.903], [0.648, 4.773, 0.903], [1.295, 1.591, 4.515], [3.238, 1.591, 4.515], [3.886, 3.182, 3.612], [0.648, 3.182, 3.612], [6.476, 0.0, 1.806], [8.419, 0.0, 1.806], [9.067, 1.591, 0.903], [5.829, 1.591, 0.903], [6.476, -1.591, 4.515], [8.419, -1.591, 4.515], [9.067, 0.0, 3.612], [5.829, 0.0, 3.612], [6.476, 3.182, 1.806], [8.419, 3.182, 1.806], [9.067, 4.773, 0.903], [5.829, 4.773, 0.903], [6.476, 1.591, 4.515], [8.419, 1.591, 4.515], [9.067, 3.182, 3.612], [5.829, 3.182, 3.612]]}, "structure_after_relaxing": {"cell_A": [[10.362, 0.0, 0.0], [0.0, 6.364, 0.0], [0.0, -3.182, 5.417]], "symbols": ["In", "N", "Al", "N", "Al", "N", "In", "N", "Al", "N", "Al", "N", "Al", "N", "Al", "N", "Al", "N", "Al", "N", "Al", "N", "Al", "N", "Al", "N", "Al", "N", "Al", "N", "Al", "N"], "positions_A": [[1.288, -0.0, 1.783], [3.412, -0.0, 1.668], [3.922, 1.598, 0.891], [0.554, 1.726, 0.853], [1.225, -1.593, 4.529], [3.148, -1.713, 4.589], [3.957, 0.0, 3.671], [0.573, 0.0, 3.757], [1.268, 3.182, 1.794], [3.249, 3.182, 1.794], [3.922, 4.766, 0.891], [0.554, 4.638, 0.853], [1.225, 1.593, 4.529], [3.148, 1.713, 4.589], [3.845, 3.182, 3.632], [0.631, 3.182, 3.611], [6.521, -0.0, 1.772], [8.455, -0.0, 1.781], [9.025, 1.614, 0.899], [5.865, 1.6, 0.891], [6.53, -1.615, 4.51], [8.435, -1.614, 4.504], [9.013, 0.0, 3.629], [6.09, -0.0, 3.618], [6.464, 3.182, 1.805], [8.384, 3.182, 1.808], [9.025, 4.75, 0.899], [5.865, 4.764, 0.891], [6.53, 1.615, 4.51], [8.435, 1.614, 4.504], [9.06, 3.182, 3.604], [5.813, 3.182, 3.621]]}}, "superlattice_before_relaxing": {"cell_A": [[10.362, 0.0, 0.0], [0.0, 6.364, 0.0], [0.0, 0.0, 22.123]], "symbols": ["In", "N", "Ga", "N", "Ga", "N", "In", "N", "Ga", "N", "Ga", "N", "Ga", "N", "Ga", "N", "Ga", "N", "Ga", "N", "Ga", "N", "Ga", "N", "Ga", "N", "Ga", "N", "Ga", "N", "Ga", "N", "In", "N", "Ga", "N", "Ga", "N", "In", "N", "Ga", "N", "Ga", "N", "Ga", "N", "Ga", "N", "Ga", "N", "Ga", "N", "Ga", "N", "Ga", "N", "Ga", "N", "Ga", "N", "Ga", "N", "Ga", "N", "In", "N", "Al", "N", "Al", "N", "In", "N", "Al", "N", "Al", "N", "Al", "N", "Al", "N", "Al", "N", "Al", "N", "Al", "N", "Al", "N", "Al", "N", "Al", "N", "Al", "N", "Al", "N", "In", "N", "Al", "N", "Al", "N", "In", "N", "Al", "N", "Al", "N", "Al", "N", "Al", "N", "Al", "N", "Al", "N", "Al", "N", "Al", "N", "Al", "N", "Al", "N", "Al", "N", "Al", "N"], "positions_A": [[1.257, 6.364, 1.882], [3.356, 6.364, 1.784], [3.91, 1.598, 0.923], [0.583, 1.696, 0.879], [1.242, 4.764, 4.724], [3.18, 4.681, 4.78], [3.922, 0.0, 3.783], [0.6, 0.0, 3.869], [1.284, 3.182, 1.872], [3.254, 3.182, 1.893], [3.91, 4.765, 0.923], [0.583, 4.668, 0.879], [1.242, 1.6, 4.724], [3.18, 1.683, 4.78], [3.854, 3.182, 3.774], [0.648, 3.182, 3.734], [6.509, 0.0, 1.859], [8.462, 0.0, 1.884], [9.026, 1.614, 0.931], [5.864, 1.597, 0.916], [6.507, 4.751, 4.706], [8.437, 4.753, 4.714], [9.019, 6.364, 3.779], [6.028, 6.364, 3.747], [6.459, 3.182, 1.891], [8.397, 3.182, 1.906], [9.026, 4.75, 0.931], [5.864, 4.767, 0.916], [6.507, 1.613, 4.706], [8.437, 1.611, 4.714], [9.064, 3.182, 3.749], [5.817, 3.182, 3.752], [1.257, 3.182, 7.526], [3.356, 3.182, 7.428], [3.91, 4.78, 6.567], [0.583, 4.878, 6.523], [1.242, 1.582, 10.368], [3.18, 1.499, 10.424], [3.922, 3.182, 9.427], [0.6, 3.182, 9.513], [1.284, -0.0, 7.516], [3.254, 6.364, 7.537], [3.91, 1.583, 6.567], [0.583, 1.486, 6.523], [1.242, 4.782, 10.368], [3.18, 4.865, 10.424], [3.854, 0.0, 9.417], [0.648, 0.0, 9.378], [6.509, 3.182, 7.503], [8.462, 3.182, 7.528], [9.026, 4.796, 6.575], [5.864, 4.779, 6.56], [6.507, 1.569, 10.35], [8.437, 1.571, 10.358], [9.019, 3.182, 9.423], [6.028, 3.182, 9.391], [6.459, 0.0, 7.535], [8.397, -0.0, 7.55], [9.026, 1.568, 6.575], [5.864, 1.585, 6.56], [6.507, 4.795, 10.35], [8.437, 4.793, 10.358], [9.064, 6.364, 9.393], [5.817, -0.0, 9.396], [1.288, -0.0, 13.071], [3.412, -0.0, 12.955], [3.922, 1.598, 12.178], [0.554, 1.726, 12.141], [1.225, 4.771, 15.817], [3.148, 4.651, 15.877], [3.957, -0.0, 14.959], [0.573, -0.0, 15.045], [1.268, 3.182, 13.082], [3.249, 3.182, 13.082], [3.922, 4.766, 12.178], [0.554, 4.638, 12.141], [1.225, 1.593, 15.817], [3.148, 1.713, 15.877], [3.845, 3.182, 14.92], [0.631, 3.182, 14.899], [6.521, -0.0, 13.06], [8.455, -0.0, 13.069], [9.025, 1.614, 12.187], [5.865, 1.6, 12.179], [6.53, 4.749, 15.798], [8.435, 4.75, 15.792], [9.013, -0.0, 14.917], [6.09, -0.0, 14.906], [6.464, 3.182, 13.092], [8.384, 3.182, 13.096], [9.025, 4.75, 12.187], [5.865, 4.764, 12.179], [6.53, 1.615, 15.798], [8.435, 1.614, 15.792], [9.06, 3.182, 14.892], [5.813, 3.182, 14.908], [1.288, 3.182, 18.488], [3.412, 3.182, 18.373], [3.922, 4.78, 17.596], [0.554, 4.908, 17.558], [1.225, 1.589, 21.234], [3.148, 1.469, 21.294], [3.957, 3.182, 20.376], [0.573, 3.182, 20.462], [1.268, 0.0, 18.5], [3.249, -0.0, 18.499], [3.922, 1.584, 17.596], [0.554, 1.456, 17.558], [1.225, 4.775, 21.234], [3.148, 4.895, 21.294], [3.845, 0.0, 20.337], [0.631, -0.0, 20.316], [6.521, 3.182, 18.477], [8.455, 3.182, 18.486], [9.025, 4.796, 17.604], [5.865, 4.782, 17.596], [6.53, 1.567, 21.215], [8.435, 1.568, 21.21], [9.013, 3.182, 20.334], [6.09, 3.182, 20.323], [6.464, -0.0, 18.51], [8.384, -0.0, 18.514], [9.025, 1.568, 17.604], [5.865, 1.582, 17.596], [6.53, 4.797, 21.215], [8.435, 4.796, 21.21], [9.06, 0.0, 20.309], [5.813, -0.0, 20.326]]}, "superlattice_after_relaxing": {"cell_A": [[10.362, 0.0, 0.0], [0.0, 6.364, 0.0], [0.0, 0.0, 22.123]], "symbols": ["In", "N", "Ga", "N", "Ga", "N", "In", "N", "Ga", "N", "Ga", "N", "Ga", "N", "Ga", "N", "Ga", "N", "Ga", "N", "Ga", "N", "Ga", "N", "Ga", "N", "Ga", "N", "Ga", "N", "Ga", "N", "In", "N", "Ga", "N", "Ga", "N", "In", "N", "Ga", "N", "Ga", "N", "Ga", "N", "Ga", "N", "Ga", "N", "Ga", "N", "Ga", "N", "Ga", "N", "Ga", "N", "Ga", "N", "Ga", "N", "Ga", "N", "In", "N", "Al", "N", "Al", "N", "In", "N", "Al", "N", "Al", "N", "Al", "N", "Al", "N", "Al", "N", "Al", "N", "Al", "N", "Al", "N", "Al", "N", "Al", "N", "Al", "N", "Al", "N", "In", "N", "Al", "N", "Al", "N", "In", "N", "Al", "N", "Al", "N", "Al", "N", "Al", "N", "Al", "N", "Al", "N", "Al", "N", "Al", "N", "Al", "N", "Al", "N", "Al", "N", "Al", "N"], "positions_A": [[1.267, 6.364, 1.879], [3.373, 6.364, 1.797], [3.915, 1.592, 0.921], [0.599, 1.69, 0.861], [1.254, 4.765, 4.721], [3.193, 4.678, 4.784], [3.934, -0.0, 3.793], [0.613, 0.0, 3.865], [1.286, 3.182, 1.861], [3.265, 3.182, 1.888], [3.915, 4.772, 0.921], [0.599, 4.674, 0.861], [1.254, 1.599, 4.721], [3.193, 1.686, 4.784], [3.866, 3.182, 3.771], [0.66, 3.182, 3.729], [6.513, 0.0, 1.847], [8.47, 0.0, 1.884], [9.034, 1.611, 0.926], [5.883, 1.597, 0.878], [6.521, 4.752, 4.699], [8.451, 4.753, 4.715], [9.031, 6.364, 3.778], [6.04, 6.364, 3.738], [6.466, 3.182, 1.874], [8.408, 3.182, 1.903], [9.034, 4.753, 0.926], [5.883, 4.767, 0.878], [6.521, 1.612, 4.699], [8.451, 1.611, 4.715], [9.075, 3.182, 3.746], [5.83, 3.182, 3.741], [1.27, 3.182, 7.518], [3.371, 3.182, 7.433], [3.925, 4.781, 6.571], [0.595, 4.881, 6.521], [1.253, 1.59, 10.368], [3.204, 1.505, 10.452], [3.931, 3.182, 9.429], [0.615, 3.182, 9.501], [1.296, 0.0, 7.519], [3.268, 6.364, 7.546], [3.925, 1.583, 6.571], [0.595, 1.484, 6.521], [1.253, 4.774, 10.368], [3.204, 4.86, 10.452], [3.862, 0.0, 9.433], [0.663, 0.0, 9.385], [6.523, 3.182, 7.502], [8.476, 3.182, 7.533], [9.039, 4.796, 6.579], [5.879, 4.78, 6.556], [6.519, 1.572, 10.355], [8.457, 1.573, 10.385], [9.029, 3.182, 9.431], [6.042, 3.182, 9.39], [6.472, 0.0, 7.536], [8.411, 0.0, 7.557], [9.039, 1.568, 6.579], [5.879, 1.584, 6.556], [6.519, 4.793, 10.355], [8.457, 4.791, 10.385], [9.072, 6.364, 9.406], [5.831, 0.0, 9.398], [1.276, -0.0, 13.074], [3.394, -0.0, 12.94], [3.92, 1.604, 12.18], [0.538, 1.732, 12.16], [1.213, 4.77, 15.82], [3.136, 4.653, 15.873], [3.941, -0.0, 14.947], [0.561, -0.0, 15.05], [1.266, 3.182, 13.092], [3.238, 3.182, 13.084], [3.92, 4.76, 12.18], [0.538, 4.632, 12.16], [1.213, 1.594, 15.82], [3.136, 1.711, 15.873], [3.834, 3.182, 14.921], [0.619, 3.182, 14.903], [6.516, 0.0, 13.071], [8.446, -0.0, 13.068], [9.018, 1.616, 12.192], [5.846, 1.6, 12.219], [6.516, 4.75, 15.803], [8.421, 4.75, 15.791], [9.002, -0.0, 14.918], [6.076, -0.0, 14.913], [6.458, 3.182, 13.108], [8.373, 3.182, 13.097], [9.018, 4.748, 12.192], [5.846, 4.764, 12.219], [6.516, 1.614, 15.803], [8.421, 1.614, 15.791], [9.047, 3.182, 14.893], [5.802, 3.182, 14.918], [1.273, 3.182, 18.499], [3.397, 3.182, 18.368], [3.907, 4.78, 17.592], [0.542, 4.906, 17.561], [1.217, 1.581, 21.235], [3.125, 1.463, 21.264], [3.944, 3.182, 20.374], [0.559, 3.182, 20.478], [1.254, -0.0, 18.499], [3.236, -0.0, 18.492], [3.907, 1.584, 17.592], [0.542, 1.458, 17.561], [1.217, 4.783, 21.235], [3.125, 4.901, 21.264], [3.839, 0.0, 20.323], [0.614, -0.0, 20.313], [6.505, 3.182, 18.479], [8.441, 3.182, 18.484], [9.012, 4.795, 17.602], [5.85, 4.782, 17.599], [6.521, 1.566, 21.209], [8.415, 1.566, 21.179], [9.005, 3.182, 20.329], [6.074, 3.182, 20.324], [6.45, -0.0, 18.508], [8.37, -0.0, 18.507], [9.012, 1.569, 17.602], [5.85, 1.582, 17.599], [6.521, 4.798, 21.209], [8.415, 4.798, 21.18], [9.051, -0.0, 20.297], [5.8, 0.0, 20.325]]}, "run_times": ["r²SCAN+rVV10 relaxation of a strained layer in VASP, 2 runs (32 atoms): 1,158 to 1,555 s each on 16 vCPUs (AMD EPYC).", "r²SCAN and HSE06 levels of a strained layer in VASP, 2 runs (32 atoms): 1,119 to 5,920 s each on 16 vCPUs (AMD EPYC).", "r²SCAN levels of a strained layer, without and with spin–orbit coupling, in VASP, 2 runs (32 atoms): 563 to 1,589 s each on 16 vCPUs (AMD EPYC, Intel Xeon).", "r²SCAN relaxation of the superlattice in VASP (128 atoms): 4,402 s on 60 vCPUs (Intel Xeon)."]}